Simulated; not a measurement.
{"formula": "KCe2Br6", "space_group": "C2/m", "property": "band gap", "method": {"name": "HSE06, without phonons or spin–orbit coupling", "program": "dft", "known_error": "We have no test on such magnets, and in our tests on 44 magnetic insulators of 3d metals HSE06 missed the measured gap by 0.7 eV on average."}, "notes": ["The least direct gap is taken within one spin.", "Coordinates of k are in the reciprocal axes of the conventional cell.", "The remaining notes are on the crystal's structure and ground state.", "r²SCAN+U can choose the wrong magnetic order, or give one to a crystal that really has none."], "caution": "The crystal's structure or ground state is in some doubt; see the notes after the results.", "values": {"band_gap_eV": 0.65, "gap_type": "indirect", "valence_top_at": "zone-boundary point k = (0, 0, 0.5)", "conduction_bottom_at": "zone-boundary point k = (0.5, 0.5, 0)", "least_direct_gap_eV": 0.75, "least_direct_gap_at": "zone-boundary point k = (0.5, 0.5, 0)", "sizes_of_the_largest_moments_within_atomic_spheres_μB": {"Ce": 1.29}}, "structure": {"cell": {"a": 7.808, "b": 13.443, "c": 6.937, "beta": 90.26}, "sites": [["K", "2a", 0, 0, 0], ["Ce", "4h", 0, 0.3365, 0.5], ["Br", "4i", 0.3582, 0, 0.7443], ["Br", "8j", 0.1786, 0.1804, 0.2603]], "relaxed_in": "r²SCAN+U (U = 1 eV on Ce)", "starting_structure": "a calculated one from the Alexandria database"}, "ground_state": {"method": "r²SCAN+U", "program": "dft", "energy_above_hull_meV_per_atom": 32, "band_gap_eV": 0.12, "magnetic_order": "ferromagnetic", "kind_of_order_is_decided_in_this_method": false}, "notes_on_the_results": {"notes": ["Both edges belong to the majority spin.", "The remaining notes are on the crystal's structure and ground state.", "The crystal's structure is within 0.1 Å of space group P-31m.", "The crystal's relaxation began in space group C2/c with 18 atoms in the primitive cell, and ended within 0.03 Å of the higher symmetry of space group C2/m.", "The magnetic order is undecided, since the lowest states are too close to rank with confidence."]}, "run_times": {"this_property": ["HSE06 single point with band energies, with its SCF unconverged, 2 runs (9 atoms, 3×3×3 k-mesh, spin-polarised): 65 s (bands at 7 k-points) and 71 s (bands at 8 k-points) on 16 vCPUs (Intel Xeon).", "HSE06 single point with band energies, 3 runs (9 atoms, 3×3×3 k-mesh, spin-polarised): from 8.4 min (bands at 7 k-points) to 18 min (bands at 8 k-points) on 16 vCPUs, summing to 41 min.", "PBEsol+U single point, 2 runs (9 atoms, 8 k-points, spin-polarised): 5 to 11 s each on 4 vCPUs (AMD EPYC).", "PBEsol+U search for the lowest filling of the orbitals (9 atoms, 8 k-points, spin-polarised, light settings): 9 s on 4 vCPUs (AMD EPYC).", "Together these used 12 vCPU-hours."]}}